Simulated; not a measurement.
{"formula": "Fe13Ir3", "space_group": "P4/mmm", "property": "magnetic moments under pressure", "method": {"name": "r²SCAN, from cells of slightly less and more volume with the shape and atoms relaxed, at 0 K", "program": "dft", "known_error": "In our tests of r²SCAN on three strongly magnetic metals, the net moment's fall with pressure was within 12% of the measured one in two of them, but three times too small in YFe₂, and in 29 crystals whose d ln m/d ln V was 1 or more, another meta-GGA found no magnetic order in half, and typically differed by a factor of two in the rest."}, "notes": ["The values leave out spin–orbit coupling.", "The remaining notes are on the crystal's structure and ground state.", "The magnetic orders were compared without spin–orbit coupling, which is strong on Ir, and can change which is lowest.", "r²SCAN can give a metal moments that are too large, or that the real one lacks, and can choose the wrong order."], "values": {"log_moment_slope_with_log_volume": 0.52, "hydrostatic_bulk_modulus_GPa": 204}, "structure": {"cell": {"a": 5.85, "c": 5.826}, "sites": [["Fe", "1a", 0, 0, 0], ["Fe", "2e", 0, 0.5, 0.5], ["Fe", "2f", 0, 0.5, 0], ["Fe", "8r", 0.2472, 0.2472, 0.2471], ["Ir", "1b", 0, 0, 0.5], ["Ir", "1c", 0.5, 0.5, 0], ["Ir", "1d", 0.5, 0.5, 0.5]], "relaxed_in": "r²SCAN", "starting_structure": "a calculated one, made by putting other elements into a structure from the Materials Project or the Crystallography Open Database and relaxing it with the learned potential PET-OMat"}, "ground_state": {"method": "r²SCAN", "program": "dft", "energy_above_hull_meV_per_atom": 0, "magnetic_order": "ferromagnetic"}, "notes_on_the_results": {"notes": ["With 2% less and more volume (steps of 0.02 in ln V), and the shape and atoms relaxed, in the same magnetic order, the pressure changes by +4.29 and −3.86 GPa, which is a bulk modulus of 204 GPa. Each 1% of volume changes a by 0.34% and c by 0.32%.", "The integral of the spin density's size, which is 2.66 μB per atom, changes by −1.02% when squeezed and by +1.05% when stretched, so d ln m/d ln V is 0.52. The net moment changes by −0.295 and +0.315 μB per formula unit."]}, "run_times": {"this_property": ["r²SCAN relaxation in a fixed cell, 5 runs (16 atoms, 432 k-points, spin-polarised): from 22 s (1 step) to 41 s (2 steps) on 16 vCPUs (AMD EPYC), summing to 2.8 min."]}}